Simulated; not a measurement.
{"formula": "KBiF6", "space_group": "P4_2/mcm", "property": "electric field gradients and quadrupole couplings", "method": {"name": "r²SCAN", "program": "dft", "known_error": "In our tests on 74 crystals, 83 quadrupole couplings of various elements lay typically 10% from the measured ones, and within 25% four times in five, though small ones can be far off."}, "notes": ["The gradients are for atoms at rest. Vzz is the tensor's principal value of largest size. A coupling is the size of eQVzz/h, for the isotope's tabulated quadrupole moment Q (Stone, IAEA, INDC(NDS)-0833, 2021, and for Bi arXiv:2503.19488). A site's number counts its element's sites in the structure's order. The gradients are calculated with harder PAW data than usual, which can change the gradients at elements other than Bi by about a tenth.", "Spin–orbit coupling is left out, which can move the gradients at and beside Bi. In our tests it moved some heavy elements' by next to nothing, and Bi's in Bi₂Se₃ by over half.", "The remaining notes are on the crystal's structure and ground state.", "The gap of a halide in r²SCAN is typically 25 to 35% too narrow, by our tests."], "caution": "The crystal's structure or ground state is in some doubt; see the notes after the results.", "values": {"sites": {"K": {"Vzz_1e21_V_per_m2": 0.61, "asymmetry": 0.0, "isotope": "39K", "quadrupole_coupling_size_MHz": 0.886, "highest_NQR_line_MHz": 0.443}, "Bi": {"Vzz_1e21_V_per_m2": -4.59, "asymmetry": 0.04, "Vzz_axis": "at right angles to c", "isotope": "209Bi", "quadrupole_coupling_size_MHz": 46.8, "highest_NQR_line_MHz": 7.8}, "F1": {"Vzz_1e21_V_per_m2": 17.3, "asymmetry": 0.08}, "F2": {"Vzz_1e21_V_per_m2": 17.9, "asymmetry": 0.02}}}, "structure": {"cell": {"a": 5.398, "c": 9.637}, "sites": [["K", "2b", 0, 0, 0.25], ["Bi", "2c", 0.5, 0.5, 0], ["F", "4i", 0.2363, 0.2363, 0], ["F", "8o", 0.3119, 0.3119, 0.3556]], "relaxed_in": "r²SCAN", "starting_structure": "a calculated one from the Materials Project"}, "ground_state": {"method": "r²SCAN", "program": "dft", "energy_above_hull_meV_per_atom": 5, "magnetic_order": "none"}, "notes_on_the_results": {"notes": ["Among the atoms of Bi, Vzz lies along 2 different directions.", "By Löwdin's projections, Bi's p orbital along the axis of Vzz holds 0.45 electrons, and the two across it 0.45 each on average. These counts move charge from anions to cations, so they compare only between sites with like neighbours, and to about 0.03 electron. In our tests an imbalance of under 0.2 electron followed the gradient poorly.", "The remaining notes are on the crystal's structure and ground state.", "The crystal's relaxation began in space group P-4c2 with 16 atoms in the primitive cell, and ended within 0.03 Å of the higher symmetry of space group P4_2/mcm.", "The crystal lies 5 meV per atom above another structure of this formula, one built by analogy with a form of RbBiF₆, in space group R-3."]}, "run_times": {"this_property": ["r²SCAN single point with electric field gradients (16 atoms, 128 k-points, 800 eV cutoff): 23 s on 4 vCPUs (AMD EPYC).", "r²SCAN single point (16 atoms, 128 k-points): 20 s on 4 vCPUs (AMD EPYC).", "Together these used 2.9 vCPU-minutes."]}}